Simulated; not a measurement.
{"formula": "CaZnSi2O6", "space_group": "C2/c", "property": "point defect", "of": {"defect": "O vacancy", "site": ["O", "8f", 0.1396, 0.2492, 0.6775]}, "method": {"name": "HSE06 supercell at one k-point, with the atoms held where r²SCAN left them after a search in PBEsol, and corrected for its size", "program": "VASP 6.6.1, with our DFT code for the band gap and the permittivities, and pydefect 0.10.1 for the correction", "known_error": "Seven anion vacancies' levels were 0.5 eV from measured ones on average."}, "notes": ["Only the nearest neighbours are listed, so longer bonds may be left out.", "The remaining notes are on the crystal's structure and ground state.", "The gap in r²SCAN is typically 20 to 30% too narrow, by our tests."], "caution": "Some of these results are doubtful; see the notes after them.", "structure": {"cell": {"a": 9.815, "b": 8.95, "c": 5.256, "beta": 105.93}, "sites": [["Ca", "4e", 0, 0.2009, 0.25], ["Zn", "4e", 0, 0.5943, 0.25], ["Si", "8f", 0.2136, 0.0927, 0.7699], ["O", "8f", 0.1164, 0.4111, 0.1439], ["O", "8f", 0.1396, 0.2492, 0.6775], ["O", "8f", 0.1499, 0.0186, 0.005]], "relaxed_in": "r²SCAN", "starting_structure": "a measured one from the Crystallography Open Database"}, "values": {"host_band_gap_eV": 6.17, "stable_charges": [2, 0], "further_charges_may_be_stable": true, "transition_levels": [{"charges": "+2/0", "above_valence_band_eV": 3.59, "below_conduction_band_eV": 2.59}]}, "ground_state": {"method": "r²SCAN", "program": "our DFT code", "energy_above_hull_meV_per_atom": 10, "magnetic_order": "none"}, "notes_on_the_results": {"notes": ["Charges from +2 to 0 were calculated, in a supercell of 80 atoms whose images lie 9.8 Å apart. There, at one mean-value k-point, away from Γ, VASP relaxed eight defect structures with PBEsol, and then, with r²SCAN, the best at each charge that the defect held. A relaxation stops, often at its first step in the second functional, once it is predicted to gain under 4 meV more in the first or 8 meV in the second, and that gain is counted. One that runs out of steps may have up to 50 meV left. The size correction (after Kumagai and Oba) uses a static permittivity of 8.1 to 10.8 by axis. Of three sites it is on the one that is lowest at a charge of +2, by 0.73 and 2.58 eV in PBEsol. Its other charges were started only there, and on another site its levels may differ.", "VASP then ran HSE06 on three of the defect's structures and on the perfect cell, with the atoms held. Those are the states that were stable in r²SCAN or might become so, and the hybrid hasn't tested any other charge. The valence-band top is the perfect cell's highest level, moved by r²SCAN's step from its k-point to the true top, and the gap of 6.2 eV is HSE06's by our DFT code.", "As the Fermi level rises through the gap, the defect's charge goes from +2 to 0. (+2/0) lies 3.59 eV above the valence-band top and 2.59 eV below the conduction-band bottom. It takes more than one electron at once (negative U), and there the charge +1 lies 0.74 eV higher. No negative state was found to be stable in the gap.", "Counting from the valence-band top, the study from r²SCAN's energies, in the same gap, has (+2/0) at 3.49 eV.", "At a charge of +2, one Si atom nearby moves 1.2 Å away from the site, and then has 4 O at 1.59 to 1.71 Å. At a charge of 0, its nearest Si (at first 1.59 Å away) moves about 0.2 Å inwards.", "No run was made at a negative charge, since the search stops where PBEsol shows no level of the defect's own for more electrons, so such a state isn't ruled out.", "HSE06 often makes so wide a gap too narrow, by a few tenths of an eV or, in the widest, by over 2 eV, so levels may lie further from one edge or both than is given, and one just inside the true gap may be missed."]}, "run_times": {"this_property": ["Our DFT code, r²SCAN single point (20 atoms, 45 k-points): 12 s on 4 vCPUs (AMD EPYC).", "Our DFT code, HSE06 single point with band energies (20 atoms, 30 k-points, bands at 2 k-points): 49 s on 16 vCPUs (AMD EPYC).", "Our DFT code, r²SCAN single point with band energies (20 atoms, 90 k-points, bands at 4 k-points): 29 s on 4 vCPUs (AMD EPYC).", "Our DFT code, r²SCAN DFPT Γ-point phonons, permittivity and Born charges with their ground state (20 atoms, 45 k-points, further k-points of its own for the field's response): 28 s on 16 vCPUs (AMD EPYC).", "pydefect, finite-size charge corrections, 10 runs: 2 to 3 s each on 4 vCPUs, summing to 25 s.", "Its runs, timed or not, include those on the perfect crystal, and the semilocal search for the defect's structures."]}}